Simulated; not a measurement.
{"formula": "Sr4AgAu", "space_group": "P4/mmm", "property": "relaxed structure and formation energy", "method": {"name": "r²SCAN", "program": "dft", "known_error": "On alloys and other crystals with few anions or none in our tests, it missed measured formation enthalpies by 0.05 eV per atom and volumes by 1.5% on average. Its competing phases and elements may have used any of our builds. Put on one zero, their energies agreed within 0.13 meV per atom in nine of ten, but about one magnetic run in fifty ended in another state."}, "notes": ["A learned potential took the relaxation's first steps, and DFT finished it. No distortion of lower symmetry was looked for, except any that an order of spins or orbitals brings, so the crystal may be unstable against one.", "The values with spin–orbit coupling rest on a further run, with no atom moved and the spins started along c. All the others leave it out.", "The hull is built from a list of measured and predicted phases of these elements, in the same method. Most of those were relaxed by a learned potential and then loosely by DFT, which in a few left the potential's cell as it was.", "In our tests the cohesive energies of 22 transition metals missed by 0.4 eV per atom on average, and a compound carries its elements' errors in proportion.", "The states at the Fermi level are averaged over about 0.1 eV.", "The formation energy is relative to fcc Sr (ferromagnetic in r²SCAN, unlike the real metal; the moments lower that metal by about 8 meV per Sr atom), fcc Ag and fcc Au.", "Our list of phases has no other structure of this formula, so none was compared."], "caution": "Some of these results are doubtful; see the notes after them.", "values": {"formation_energy_eV_per_atom": -0.314, "energy_above_hull_meV_per_atom": 84, "cohesive_energy_eV_per_atom": 2.56, "band_gap_eV": 0.0, "states_at_fermi_level_per_eV_per_atom": 0.82, "unenhanced_sommerfeld_coefficient_mJ_per_K2_per_mol_of_atoms": 1.92, "density_g_per_cm3": 4.73, "volume_Å3_per_atom": 38.32, "magnetic_order": "ferromagnetic", "kind_of_order_is_decided_in_this_method": false, "net_moment_μB_per_formula_unit": 0.14, "formation_energy_with_spin_orbit_eV_per_atom": -0.322, "band_gap_with_spin_orbit_eV": 0.0, "states_at_fermi_level_with_spin_orbit_per_eV_per_atom": 0.81, "dimensions_of_bonding": 3, "is_polar": false, "nearest_neighbours_Å": {"Sr–Au": 3.31, "Sr–Ag": 3.37}, "neighbours": {"Sr": "2 Au at 3.31 Å, 2 Ag at 3.37 Å and 6 Sr (1 at 3.75, 4 at 3.86 and 1 at 3.95 Å)", "Ag": "8 Sr at 3.37 Å [cube]", "Au": "8 Sr at 3.31 Å [cube]"}, "lowest_mixture_of_other_formulas": [{"formula": "Sr5Au2", "space_group": "C2/c", "share_of_atoms": 0.583, "formation_energy_eV_per_atom": -0.513, "structure_is_by_analogy": true}, {"formula": "Sr3Ag2", "space_group": "R-3", "share_of_atoms": 0.417, "formation_energy_eV_per_atom": -0.236, "structure_is_from": "the Materials Project"}], "energy_above_that_mixture_meV_per_atom": 84}, "structure": {"cell": {"a": 5.463, "c": 7.704}, "sites": [["Sr", "4i", 0, 0.5, 0.2565], ["Ag", "1a", 0, 0, 0], ["Au", "1d", 0.5, 0.5, 0.5]], "relaxed_in": "r²SCAN", "before_relaxation": {"source": "a calculated one from the Alexandria database", "space_group": "P4/mmm", "cell": {"a": 5.501, "c": 7.786}, "sites": [["Sr", "4i", 0, 0.5, 0.2554], ["Ag", "1a", 0, 0, 0], ["Au", "1d", 0.5, 0.5, 0.5]]}}, "notes_on_the_results": {"notes": ["In a separate calculation of its elastic constants at 0 K, a strain lowered the structure's energy, so it came out mechanically unstable. These values are for it undistorted.", "The magnetic order is undecided, since no order with opposed spins was tried. DFT often gives a metal weak moments that the real one lacks, so this one's may not be real."]}, "run_times": {"relaxation_and_ground_state": ["The learned potential PET-MAD, first guess at the structure, which DFT may not use (6 atoms): 9 s on 4 vCPUs (AMD EPYC).", "r²SCAN single point, 4 runs (6 atoms): from 8 s (150 k-points, light settings) to 23 s (150 k-points, spin-polarised, light settings) on 4 vCPUs (Intel Xeon), summing to 62 s.", "r²SCAN relaxation, 3 runs (6 atoms, 4 steps): from 19 s (245 k-points, spin-polarised) to 34 s (392 k-points, spin-polarised) on 16 vCPUs (Intel Xeon), summing to 76 s.", "r²SCAN relaxation (6 atoms, 245 k-points, 4 steps): 17 s on 4 vCPUs (Intel Xeon).", "r²SCAN single point with band energies (6 atoms, 392 k-points, bands at 100 k-points, spin-polarised): 28 s on 16 vCPUs (Intel Xeon).", "r²SCAN single point with density of states (6 atoms, 108 k-points, 864-point k-mesh for the density of states, spin-polarised): 13 s on 16 vCPUs (Intel Xeon).", "r²SCAN+SOC single point with density of states (6 atoms, 108 k-points, 864-point k-mesh for the density of states): 75 s on 16 vCPUs (Intel Xeon).", "Together these used 57 vCPU-minutes."]}}